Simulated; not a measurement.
{"formula": "Ca2ScNbO6", "space_group": "P2_1/c", "property": "Seebeck coefficient against doping and temperature", "of": {"carriers": "holes"}, "method": {"name": "Boltzmann equation at a constant relaxation time, on HSE06's bands with spin–orbit coupling, as our own script fitted them to its levels and r²SCAN's", "program": "The DFT code and BoltzTraP2 26.3.1", "known_error": "In our only tests with gaps over 1 eV in r²SCAN, on three oxides and TiCoSb, whose gaps reach 2.2 eV, it fell short of all 14 measured coefficients, typically by a third."}, "notes": ["BoltzTraP2 interpolated the bands from 249 k-points that symmetry leaves distinct, and misses further points near the edges by about 3 meV.", "Each mass is that of one parabolic band with as many holes and the same conductivity or Seebeck coefficient.", "The values without an axis are for grains of all orientations side by side. In so low a symmetry the axes are the conductivity's principal ones, which are found anew at each doping and temperature.", "While one sign of carrier conducts, the coefficient depends on how the relaxation time changes with energy, and not on its length. The second set of values has scattering in proportion to the density of states, which in doped crystals missed measurements by more, nearly always falling short, and sometimes had the wrong sign.", "Doping only moves the Fermi level in the static crystal's bands, which is crude at 10²¹ per cm³. Phonon drag and polarons are left out, and whether the crystal can be so doped or so heated isn't calculated.", "The remaining notes are on the crystal's structure and ground state.", "In a wide-gap oxide of Ti, V, Nb, Ta, Mo or W, the gap in r²SCAN is typically 0 to 15% below the measured edge of absorption, by our tests."], "caution": "Some of these results are doubtful; see the notes after them.", "values": {"net_doping_per_cm3": [1e+18, 1e+19, 1e+20, 1e+21], "seebeck_coefficient_microvolt_per_K": {"300 K": [733, 536, 344, 182], "600 K": [862, 664, 466, 274], "900 K": [920, 722, 524, 328]}, "seebeck_coefficient_with_scattering_by_density_of_states_microvolt_per_K": {"300 K": [586, 388, 195, 31], "600 K": [737, 539, 342, 156], "900 K": [822, 624, 426, 236]}, "seebeck_coefficient_by_axis_microvolt_per_K": {"best conducting": {"300 K": [698, 500, 309, 152], "600 K": [836, 638, 441, 251], "900 K": [898, 700, 502, 307]}, "second": {"300 K": [778, 580, 387, 212], "600 K": [878, 680, 482, 287], "900 K": [925, 726, 528, 331]}, "third": {"300 K": [793, 596, 400, 214], "600 K": [892, 694, 496, 300], "900 K": [947, 748, 550, 354]}}, "conductivity_over_relaxation_time_1e18_per_ohm_m_s": {"300 K": [0.0077, 0.076, 0.73, 5.6], "600 K": [0.0038, 0.038, 0.38, 3.5], "900 K": [0.003, 0.03, 0.3, 2.9]}, "conductivity_over_relaxation_time_by_axis_1e18_per_ohm_m_s": {"best conducting": {"300 K": [0.014, 0.14, 1.3, 8.5], "600 K": [0.0053, 0.053, 0.52, 4.7], "900 K": [0.0037, 0.037, 0.37, 3.5]}, "second": {"300 K": [0.0053, 0.053, 0.51, 4.5], "600 K": [0.0033, 0.033, 0.33, 3.2], "900 K": [0.0027, 0.027, 0.27, 2.7]}, "third": {"300 K": [0.004, 0.04, 0.4, 3.7], "600 K": [0.0028, 0.028, 0.28, 2.7], "900 K": [0.0025, 0.025, 0.25, 2.4]}}, "fermi_level_below_the_valence_band_top_eV": {"300 K": [-0.15, -0.09, -0.03, 0.04], "600 K": [-0.39, -0.27, -0.15, -0.03], "900 K": [-0.65, -0.47, -0.29, -0.11]}, "conductivity_mass_in_electron_masses": {"300 K": [3.7, 3.7, 3.9, 5.1], "600 K": [7.4, 7.4, 7.5, 8.0], "900 K": [9.5, 9.5, 9.5, 9.8]}, "seebeck_mass_in_electron_masses": {"300 K": [6.4, 6.4, 6.7, 8.2], "600 K": [8.7, 8.7, 8.7, 8.9], "900 K": [9.0, 9.1, 9.1, 9.1]}, "highest_power_factor_over_relaxation_time_1e10_W_per_m_K2_s": {"300 K": 18, "600 K": 26, "900 K": 31}, "doping_at_that_power_factor_per_cm3": {"300 K": 1e+21, "600 K": 1e+21, "900 K": 1e+21}, "seebeck_coefficient_at_that_power_factor_microvolt_per_K": {"300 K": 182, "600 K": 274, "900 K": 328}, "gap_of_these_bands_eV": 4.89}, "structure": {"cell": {"a": 5.485, "b": 5.658, "c": 9.581, "beta": 124.96}, "sites": [["Ca", "4e", 0.2615, 0.0516, 0.7486], ["Sc", "2a", 0, 0, 0], ["Nb", "2d", 0.5, 0, 0.5], ["O", "4e", 0.1591, 0.0339, 0.2571], ["O", "4e", 0.2576, 0.6962, 0.0495], ["O", "4e", 0.3604, 0.2104, 0.0539]], "relaxed_in": "r²SCAN", "starting_structure": "a calculated one from the Materials Project"}, "ground_state": {"method": "r²SCAN", "program": "dft", "energy_above_hull_meV_per_atom": 0, "magnetic_order": "none"}, "notes_on_the_results": {"notes": ["The bands are r²SCAN's, corrected by a fit to HSE06's own levels at 38 k-points. Near the edges the fit misses a point that is left out of it by about 6 meV, on average.", "The bands have a gap of 4.89 eV, against a gap of 3.82 eV in r²SCAN with spin–orbit coupling.", "Within 0.3 eV of their top, the valence bands have maxima at Γ (one valley), at a point near k = (0.39, 0, −0.14) (2 valleys, 0.03 eV lower), at Γ (one valley, 0.05 eV lower), at a point near k = (0.15, 0, −0.51) (2 valleys, 0.09 eV lower) and further off at other points. Here k is in the reciprocal axes of the conventional cell. Valleys with a barrier of under 15 meV between them count as one.", "The highest power factor is sought among the dopings of 10¹⁷ to 10²¹ per cm³ that give the coefficient the carriers' own sign, and leave the Fermi level within 0.5 eV of the gap. At 300, 600 and 900 K it is still rising at one of those limits."]}, "run_times": {"this_property": ["r²SCAN+SOC single point with band energies, 8 runs (20 atoms, 36 k-points): from 21 s (bands at 5 k-points) to 76 s (bands at 74 k-points) on 16 vCPUs (Intel Xeon), summing to 5.1 min.", "Gaussian-process model of a hybrid's correction to the bands, 3 runs: 1 to 2 s each on 4 vCPUs (AMD EPYC), summing to 4 s.", "HSE06+SOC single point with band energies, 3 runs (20 atoms, 18 k-points, light settings): from 2.7 min (bands at 9 k-points) to 3.0 min (bands at 12 k-points) on 16 vCPUs (Intel Xeon), summing to 8.6 min.", "BoltzTraP2, band interpolation and Boltzmann transport (20 atoms, 22 bands, 249 irreducible k-points): 5 s on 4 vCPUs (AMD EPYC).", "BoltzTraP2, band interpolation and search for valleys (20 atoms, 22 bands, 249 irreducible k-points): 2 s on 4 vCPUs (AMD EPYC).", "Together these used 3.7 vCPU-hours."]}}